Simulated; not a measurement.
{"formula": "C3H6K2N10O4", "space_group": "P-1", "property": "effective masses", "method": {"name": "r²SCAN+rVV10 without spin–orbit coupling or phonons, as the bare bands' conductivity masses, averaged over each edge's carriers at 300 K", "program": "The DFT code and BoltzTraP2 26.3.1"}, "notes": ["A carrier's mass is the harmonic mean over directions.", "The distance to the next band is the least at one k-point, among the states within 0.1 eV of the edge.", "A density-of-states mass gives the effective density of states at 300 K, and can lie under the conductivity mass where a band isn't parabolic.", "Values are capped at 50 mₑ. A heavier mass is only rough, and the interpolation's noise can make it far too light.", "Coordinates of k are in the reciprocal axes of the conventional cell.", "The remaining notes are on the crystal's structure and ground state.", "The gap in r²SCAN+rVV10 is typically 20 to 30% too narrow, by our tests."], "caution": "Some of these results are doubtful; see the notes after them.", "values": {"electron_mass_mₑ": "over 50", "electron_masses_by_direction_mₑ": {"at 3° from [011]": "over 50", "at 5° from [1−11]": "over 50", "at 18° from the normal to the bc plane": "over 50"}, "electron_density_of_states_mass_mₑ": 22, "effective_density_of_conduction_states_at_300_K_per_cm3": 2.6e+21, "conduction_bottom_at": "zone-boundary point k = (0.5, 0, −0.5)", "distance_to_the_next_conduction_band_eV": 0.09, "hole_mass_mₑ": 9.6, "hole_masses_by_direction_mₑ": {"along a": 3.7, "at 13° from the normal to the ac plane": 34, "at 20° from [01−1]": "over 50"}, "hole_density_of_states_mass_mₑ": 8.8, "effective_density_of_valence_states_at_300_K_per_cm3": 6.5e+20, "valence_top_at": "zone-boundary point k = (0.5, 0.5, −0.5)", "distance_to_the_next_valence_band_eV": 0.11}, "structure": {"cell": {"a": 6.879, "b": 9.235, "c": 9.97, "alpha": 110.67, "beta": 108.36, "gamma": 97.03}, "sites": [["K", "2i", 0.0036, 0.1706, 0.1575], ["K", "2i", 0.4227, 0.6151, 0.687], ["C", "2i", 0.1673, 0.4002, 0.9138], ["C", "2i", 0.2913, 0.5634, 0.0118], ["C", "2i", 0.474, 0.7705, 0.2093], ["O", "2i", 0.1135, 0.3831, 0.6576], ["O", "2i", 0.1706, 0.8135, 0.6323], ["O", "2i", 0.2323, 0.4949, 0.3548], ["O", "2i", 0.3353, 0.0832, 0.0811], ["N", "2i", -0.0038, 0.1573, 0.8375], ["N", "2i", 0.0156, 0.8255, 0.2893], ["N", "2i", 0.0925, 0.3264, 0.7569], ["N", "2i", 0.1071, 0.2935, 0.9639], ["N", "2i", 0.3383, 0.6723, 0.96], ["N", "2i", 0.349, 0.1847, 0.4283], ["N", "2i", 0.3839, 0.1585, 0.5346], ["N", "2i", 0.3728, 0.6192, 0.1694], ["N", "2i", 0.4116, 0.1132, 0.6395], ["N", "2i", 0.4595, 0.8086, 0.0903], ["H", "2i", 0.0619, 0.7533, 0.5264], ["H", "2i", 0.1033, 0.5287, 0.3581], ["H", "2i", 0.2354, 0.9119, 0.6309], ["H", "2i", 0.2708, 0.5389, 0.2869], ["H", "2i", 0.3836, 0.1091, 0.0081], ["H", "2i", 0.4001, 0.9985, 0.097]], "relaxed_in": "r²SCAN+rVV10", "starting_structure": "a calculated one from the Materials Cloud three-dimensional crystals database, as copied in the data set Massive Atomic Diversity"}, "ground_state": {"method": "r²SCAN+rVV10", "program": "dft", "energy_above_hull_meV_per_atom": 297, "magnetic_order": "none"}, "notes_on_the_results": {"notes": ["Electrons, whose edge lies at the zone-boundary point k = (0.5, 0, −0.5): 120 mₑ at 3° from [011], 610 at 5° from [1−11] and 1600 at 18° from the normal to the bc plane, with a harmonic mean of 280. Their density-of-states mass, with all bands and valleys, is 22.3 mₑ. At the edge's own wavevector, the next band lies 0.11 eV higher. Among the states within 0.1 eV of the edge, that vertical distance falls to about 0.09 eV.", "Holes, whose edge lies at the zone-boundary point k = (0.5, 0.5, −0.5): 3.69 mₑ along a, 33.5 at 13° from the normal to the ac plane and 85 at 20° from [01−1], with a harmonic mean of 9.59. Their density-of-states mass, with all bands and valleys, is 8.80 mₑ. At the edge's own wavevector, the next band lies 0.30 eV lower. Among the states within 0.1 eV of the edge, that vertical distance falls to about 0.11 eV."], "on_the_method": {"known_error": "We have no test on bands as narrow as its electrons' and holes', whose masses depend strongly on the functional, and whose real carriers often hop as small polarons."}}, "run_times": {"this_property": ["r²SCAN+rVV10 single point with band energies, 5 runs (50 atoms, 36 k-points): from 11 s (bands at 1 k-point) to 55 s (bands at 303 k-points) on 16 vCPUs (AMD EPYC), summing to 3.1 min.", "BoltzTraP2, band interpolation and Boltzmann transport (50 atoms, 4 bands, 313 irreducible k-points): 3 s on 4 vCPUs (Intel Xeon).", "Together these used 51 vCPU-minutes."]}}